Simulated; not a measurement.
{"formula": "K2CuIn3Se6", "space_group": "C2/c", "property": "relaxed structure and ground state", "method": {"name": "vdW-DF-cx", "program": "VASP 6.6.1", "in_general": "The crystal is relaxed with density functional theory in VASP, a plane-wave PAW code, using vdW-DF-cx, a nonlocal van der Waals functional, with spin. DFT starts from a learned potential's guess (PET-MAD or PET-OMat) where that lies near the starting structure, and from the starting structure too where the guess goes far. A few collinear magnetic orders are tried wherever a moment survives, and the relaxation keeps the starting symmetry unless such an order lowers it. All this is at 0 K, for perfectly ordered crystals, without zero-point energy, spin–orbit coupling or a Hubbard U. VASP gives the energies, forces and stresses, and our own optimiser moves the atoms and the cell, with the stress corrected for the finite cutoff."}, "structure": {"cell": {"a": 11.473, "b": 11.479, "c": 21.408, "beta": 97.88}, "sites": [["K", "8f", 0.0636, 0.1703, 0.0818], ["K", "8f", 0.1491, 0.457, 0.4182], ["Cu", "8f", 0.2495, 0.1862, 0.7499], ["In", "4e", 0, 0.0627, 0.25], ["In", "4e", 0, 0.5646, 0.25], ["In", "8f", 0.0347, 0.1864, 0.8839], ["In", "8f", 0.2155, 0.4362, 0.6155], ["Se", "8f", 0.0574, 0.3242, 0.5396], ["Se", "8f", 0.103, 0.4198, 0.1795], ["Se", "8f", 0.1267, 0.0578, 0.6803], ["Se", "8f", 0.1389, 0.2076, 0.3206], ["Se", "8f", 0.1627, 0.3151, 0.8195], ["Se", "8f", 0.1669, 0.0498, 0.9604]], "relaxed_in": "vdW-DF-cx", "starting_structure": "a measured one from the Crystallography Open Database", "before_relaxation": {"space_group": "C2/c", "cell": {"a": 11.445, "b": 11.495, "c": 21.263, "beta": 97.68}, "sites": [["K", "8f", 0.0791, 0.1844, 0.0826], ["K", "8f", 0.1632, 0.4406, 0.4174], ["Cu", "8f", 0.2488, 0.1874, 0.75], ["In", "4e", 0, 0.061, 0.25], ["In", "4e", 0, 0.5635, 0.25], ["In", "8f", 0.0342, 0.1876, 0.8851], ["In", "8f", 0.2164, 0.4371, 0.6147], ["Se", "8f", 0.0756, 0.309, 0.5404], ["Se", "8f", 0.1019, 0.4243, 0.1793], ["Se", "8f", 0.1211, 0.058, 0.6795], ["Se", "8f", 0.137, 0.2011, 0.3208], ["Se", "8f", 0.1568, 0.3178, 0.8204], ["Se", "8f", 0.1812, 0.0665, 0.9599]]}}, "values": {"volume_Å3_per_atom": 29.09, "density_g_per_cm3": 4.57, "formation_energy_eV_per_atom": -0.722, "band_gap_eV": 0.74, "least_direct_gap_eV": 0.74, "magnetic_order": "none"}, "measured": ["Measured at an unlisted temperature: a = 11.445 Å, b = 11.495 Å, c = 21.263 Å and β = 97.68° (Ma et al., Inorganic Chemistry, 2003; COD 4313155). The relaxed volume is 0.7% larger. In the measured cell, the relaxed fractional coordinates put every atom within 0.28 Å of its measured place. One K atom's nearest Cu in the measured crystal lies at 4.10 Å, and in the relaxed one those two lie 4.26 Å apart. Either the calculation or the measurement may be at fault, since published coordinates are often much less sure than the cell."], "notes_on_the_results": {"notes": ["Relaxed K₂CuIn₃Se₆: space group C2/c, 48 atoms in the primitive cell, 29.09 Å³ per atom, 4.57 g/cm³", "Neighbours: K1 and K2 have 7 Se at 3.29 to 3.68 Å. Cu has 4 Se (2 at 2.41, 1 at 2.43 and 1 at 2.44 Å) [CuSe₄ tetrahedron, angles 104 to 120°]. In1, In2, In3 and In4 have 4 Se at 2.60 to 2.63 Å [InSe₄ tetrahedron, angles 102 to 117°]. Se1 and Se6 have 2 In at 2.60 Å (102 to 103° apart) and 3 K at 3.29 to 3.68 Å. Se2, Se3, Se4 and Se5 have 1 Cu at 2.41 to 2.44 Å, 2 In at 2.60 to 2.63 Å and 2 K at 3.36 to 3.55 Å. The shortest K–In distance is 3.97 Å.", "Formation energy: −0.722 eV per atom, from bcc K (space group Im-3m), fcc Cu (space group Fm-3m), tetragonal In (space group I4/mmm) and trigonal Se (space group P3_121).", "Magnetism: no moments survive from a start with parallel spins.", "Band gap (vdW-DF-cx): 0.74 eV, direct, at Γ."]}, "run_times": {"this_calculation": ["The learned potential PET-MAD, first guess at the structure, which DFT may not use (48 atoms): 8 s on 4 vCPUs (AMD EPYC).", "VASP, vdW-DF-cx single point, 3 runs (48 atoms): from 11 min (9 k-points, spin-polarised, light settings) to 77 min (32 k-points) on 32 vCPUs, summing to 1.8 h.", "The learned potential PET-OMat, finite-difference Hessian to precondition DFT's relaxation (48 atoms): 14 s on 4 vCPUs (AMD EPYC).", "VASP, vdW-DF-cx relaxation (48 atoms, 9 k-points, 6 steps): 96 min on 32 vCPUs (Intel Xeon).", "VASP, vdW-DF-cx single point with band energies (48 atoms, 16 k-points, bands at 56 k-points): 58 min on 32 vCPUs (AMD EPYC).", "Together these used 140 vCPU-hours."]}}